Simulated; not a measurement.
{"material": "amorphous SiO₂/largely crystalline HfO₂ with an oxide layer of 75% La and 25% Lu", "family": "dipole layers between amorphous silica and largely crystalline hafnia", "design": {"dopant": "Lu", "codopant": "La", "share": 75}, "added_cations_1e14_per_cm2": {"La": 5.44, "Lu": 1.81}, "method": "Learned potentials made this structure. NEP89 quenched the two films, and PET-MAD relaxed them, and then, with every mass set to 25 u, melted the middle of the stack at 5000 K, held it at 3200 K for 4.5 ps, cooled it to 1400 K in 9 ps and then to 100 K, and relaxed it. r²SCAN at 500 eV (PAW, Γ point, dipole correction) then relaxed it for up to 12 steps, towards 0.12 eV/Å. Atoms tagged 0 stayed where the potentials put them, and those tagged 2 moved as one body. The undoped stacks' and crystalline oxides' values were calculated beforehand in the DFT code, with the same PAW files. A threshold shift is the vacuum step of a blank, which is the same stack with a layer of HfO₂, less this stack's.", "check_against_measurements": "This method missed its check: for six elements, differences between mean shifts were 0.32 V off, where 0.25 was allowed and predicting no change gives 0.44. That supports a large change's direction, and not its size. The other quantities are unchecked. No measured shift was compared for Lu.", "limits": "There is no silicon channel, gate metal or fixed charge, and the layer was put at the interface by hand. The potentials have no explicit long-range electrostatics. PET-MAD's energies favour large dipoles more than r²SCAN's do, so it probably exaggerates differences between layers. The slab's free faces can set its gap. The melt's height is fixed by an assumed volume for each oxide, which the added thickness mostly repeats.", "note": "This is one small glass. Its step scatters from glass to glass by 0.6 to 1.2 V, depending on the layer, so only the mean of many is a prediction. A state's shares are as the DFT code divides it among the atoms, and another division would give other shares.", "zero_of_the_shifts": "The blank only adds HfO₂ to HfO₂, which should shift nothing, yet its vacuum step lies 0.26 ± 0.05 V from that of the stack with no layer, for an unknown cause. So the zero of these shifts is unsure by about that much, and those from the blank were mostly more negative than the measured ones.", "threshold_shift_of_all_cells_V": {"mean": -0.518, "standard_error": 0.065, "cells": 128, "mean_from_the_stack_with_no_layer": -0.254}, "r2SCAN": {"vacuum_step_hafnia_less_silica_eV": -0.127, "slab_gap_eV": 3.915, "highest_filled_state_shares": {"Si": 0.0, "O": 0.95, "Hf": 0.04, "La": 0.0, "Lu": 0.0}, "lowest_empty_state_shares": {"Si": 0.37, "O": 0.61, "Hf": 0.0, "La": 0.02, "Lu": 0.0}, "threshold_shift_V": -1.489, "largest_force_left_eV_per_angstrom": 0.267, "dopants": {"La": {"effective_coordination_number": 5.81, "oxygen_bond_angstrom": 2.446, "share_of_its_oxygens_on_Si": 0.48, "share_of_its_oxygens_on_Hf": 0.62}, "Lu": {"effective_coordination_number": 5.09, "oxygen_bond_angstrom": 2.182, "share_of_its_oxygens_on_Si": 0.45, "share_of_its_oxygens_on_Hf": 0.45}}, "Si_O_Si_bridges": 40, "oxygens_on_one_Si": 15, "O_O_bonds": 0}, "structure_from_the_learned_potentials": {"cell_angstrom": [10.5, 10.5, 29.0], "elements": "Si O Si O O O O O O Si O O O O Si Si O Si O Si O O O O Si O Si Si O O Si O O Si Si Si O O O Si O Si O O O Si Si Si Si O O O O O O O O O O O Si Si O O Si O O Si O O O O Hf O O O O O O O O O O O Hf Hf Hf O Hf O O O O O Hf Hf O O Hf O Hf O O O Hf O O O O Hf Hf O O Hf O O O O Hf Hf O O Hf Hf O O Hf O O Hf O O O Hf Hf O O O Hf O Hf O Hf O La O Lu La O La O Lu O La La O O O O O La O O O", "tags": "11101010110010101110000110000110000010011010110111100110111000100001110011112122211211121222111221212222121122212221211121121112211112211221222211111111111111111111", "positions_angstrom": [[4.804, 9.699, 11.568], [0.311, 1.206, 10.485], [1.132, 7.999, 13.398], [9.895, 1.526, 6.05], [5.332, 2.729, 12.198], [2.95, 8.216, 5.328], [4.419, 8.831, 12.859], [3.954, 6.67, 8.752], [7.8, 2.13, 12.713], [8.038, 3.136, 14.102], [7.539, 0.433, 5.281], [5.524, 9.154, 5.253], [1.353, 7.429, 11.853], [8.316, 4.594, 7.693], [7.737, 9.657, 11.222], [4.426, 3.384, 8.576], [3.262, 5.189, 14.305], [7.201, 4.568, 8.919], [9.552, 3.647, 13.914], [0.412, 2.685, 6.593], [1.203, 8.597, 7.239], [1.874, 0.763, 8.217], [1.94, 2.366, 6.176], [8.658, 5.985, 11.563], [7.362, 6.616, 10.879], [10.326, 4.081, 6.028], [7.068, 9.426, 5.723], [8.041, 10.284, 8.322], [0.317, 2.795, 8.222], [4.939, 8.924, 10.121], [1.111, 8.594, 17.567], [9.375, 7.399, 7.273], [2.1, 6.208, 6.822], [9.219, 7.242, 5.656], [4.06, 9.236, 5.982], [2.875, 1.327, 7.027], [0.503, 9.758, 16.587], [3.12, 4.274, 8.247], [8.546, 5.795, 5.33], [6.828, 3.251, 11.921], [6.34, 10.175, 11.91], [1.636, 7.568, 6.049], [7.198, 6.092, 9.355], [5.764, 4.244, 8.222], [7.228, 3.639, 10.362], [3.924, 2.2, 11.548], [8.265, 1.59, 6.158], [3.96, 8.283, 9.009], [1.352, 7.529, 10.247], [4.118, 2.871, 10.07], [7.855, 0.041, 9.873], [0.289, 7.352, 5.123], [3.415, 0.221, 5.983], [7.08, 4.301, 13.232], [2.505, 8.555, 9.707], [9.588, 9.929, 7.987], [5.975, 6.312, 11.658], [3.942, 0.567, 11.402], [8.816, 9.858, 12.359], [7.849, 1.303, 7.737], [10.303, 8.498, 8.036], [2.657, 5.803, 8.296], [1.575, 6.087, 9.489], [7.112, 9.356, 7.355], [8.732, 4.411, 6.149], [4.313, 8.902, 7.533], [8.168, 8.371, 5.121], [0.758, 1.512, 9.067], [1.093, 9.618, 13.382], [10.482, 8.126, 9.6], [4.19, 2.051, 7.673], [7.878, 3.098, 5.657], [4.497, 4.766, 18.452], [6.518, 5.614, 18.12], [0.8, 5.597, 20.002], [7.298, 7.481, 14.267], [0.94, 4.227, 23.878], [8.246, 7.959, 18.863], [4.442, 4.227, 23.878], [0.941, 9.476, 23.878], [9.693, 1.818, 21.868], [4.252, 0.518, 20.278], [7.821, 0.514, 20.265], [7.942, 9.475, 23.877], [7.787, 4.041, 17.265], [10.028, 1.092, 16.323], [6.227, 2.047, 19.771], [4.443, 9.476, 23.878], [0.639, 4.372, 18.118], [6.192, 9.793, 22.058], [6.19, 1.82, 21.869], [9.693, 9.793, 22.057], [5.75, 8.694, 19.174], [3.215, 1.25, 17.899], [9.804, 6.832, 19.743], [2.691, 8.325, 23.449], [4.438, 7.036, 23.816], [9.224, 0.443, 18.151], [9.693, 3.076, 23.451], [6.131, 0.824, 18.193], [4.442, 5.661, 22.348], [7.944, 4.226, 23.879], [7.944, 7.034, 23.818], [4.443, 1.786, 23.825], [6.48, 6.881, 19.666], [2.691, 4.545, 22.06], [4.62, 6.044, 20.046], [2.661, 3.923, 18.468], [9.693, 4.54, 22.056], [6.192, 3.076, 23.452], [9.693, 8.325, 23.449], [3.831, 6.069, 17.072], [0.942, 7.034, 23.822], [4.443, 0.414, 22.352], [2.686, 7.071, 21.864], [0.574, 8.387, 19.084], [0.943, 1.785, 23.824], [0.793, 7.158, 16.841], [4.796, 1.609, 16.748], [2.374, 6.19, 15.812], [2.694, 1.823, 21.87], [9.421, 5.528, 18.098], [9.662, 1.621, 19.716], [2.692, 3.078, 23.453], [1.009, 0.619, 20.227], [1.33, 4.525, 16.157], [2.697, 2.087, 19.661], [6.193, 4.543, 22.06], [6.193, 7.069, 21.866], [7.435, 9.805, 18.467], [8.062, 5.87, 20.356], [9.73, 2.974, 17.236], [0.679, 2.903, 19.471], [7.943, 0.411, 22.351], [0.941, 5.663, 22.348], [3.7, 2.167, 15.23], [7.624, 9.289, 16.58], [7.942, 1.784, 23.82], [0.943, 0.413, 22.352], [7.413, 2.726, 15.53], [7.944, 5.66, 22.349], [9.695, 7.068, 21.866], [6.192, 8.326, 23.448], [2.693, 9.797, 22.061], [8.812, 7.31, 16.396], [8.129, 5.268, 15.73], [8.814, 5.862, 13.582], [3.446, 8.89, 19.695], [5.046, 10.43, 15.659], [2.72, 10.186, 15.165], [4.552, 3.146, 19.916], [2.239, 3.304, 14.427], [7.596, 8.188, 10.659], [10.32, 1.027, 12.843], [6.993, 9.891, 14.416], [10.41, 7.174, 14.08], [2.708, 8.864, 17.505], [2.426, 7.759, 14.43], [2.621, 2.594, 12.393], [7.941, 2.974, 19.275], [5.088, 6.639, 13.593], [5.726, 3.319, 17.531], [8.965, 0.649, 14.796], [1.037, 1.503, 15.032]]}, "structure_after_r2SCAN": {"cell_angstrom": [10.5, 10.5, 29.0], "elements": "Si O Si O O O O O O Si O O O O Si Si O Si O Si O O O O Si O Si Si O O Si O O Si Si Si O O O Si O Si O O O Si Si Si Si O O O O O O O O O O O Si Si O O Si O O Si O O O O Hf O O O O O O O O O O O Hf Hf Hf O Hf O O O O O Hf Hf O O Hf O Hf O O O Hf O O O O Hf Hf O O Hf O O O O Hf Hf O O Hf Hf O O Hf O O Hf O O O Hf Hf O O O Hf O Hf O Hf O La O Lu La O La O Lu O La La O O O O O La O O O", "tags": "11101010110010101110000110000110000010011010110111100110111000100001110011112122211211121222111221212222121122212221211121121112211112211221222211111111111111111111", "positions_angstrom": [[5.058, 9.626, 11.556], [0.253, 1.142, 10.416], [1.423, 8.03, 13.347], [9.895, 1.526, 6.05], [5.492, 2.856, 12.164], [2.95, 8.216, 5.328], [4.504, 8.885, 12.856], [3.954, 6.67, 8.752], [7.95, 2.085, 12.626], [8.364, 3.084, 13.976], [7.539, 0.433, 5.281], [5.524, 9.154, 5.253], [1.504, 7.396, 11.817], [8.316, 4.594, 7.693], [8.029, 9.66, 11.138], [4.426, 3.384, 8.576], [3.812, 5.261, 14.191], [7.207, 4.585, 8.905], [9.88, 3.517, 13.609], [0.412, 2.685, 6.593], [1.203, 8.597, 7.239], [1.874, 0.763, 8.217], [1.94, 2.366, 6.176], [8.931, 5.992, 11.35], [7.64, 6.699, 10.738], [10.326, 4.081, 6.028], [7.068, 9.426, 5.723], [8.041, 10.284, 8.322], [0.317, 2.795, 8.222], [5.069, 8.858, 10.101], [1.802, 8.55, 17.323], [9.375, 7.399, 7.273], [2.1, 6.208, 6.822], [9.219, 7.242, 5.656], [4.06, 9.236, 5.982], [2.875, 1.327, 7.027], [1.235, 9.719, 16.343], [3.12, 4.274, 8.247], [8.546, 5.795, 5.33], [7.022, 3.258, 11.887], [6.629, 9.865, 11.966], [1.636, 7.568, 6.049], [7.209, 6.124, 9.285], [5.764, 4.244, 8.222], [7.338, 3.664, 10.318], [4.161, 2.178, 11.518], [8.265, 1.59, 6.158], [4.022, 8.276, 9.015], [1.422, 7.551, 10.225], [4.171, 2.884, 10.066], [7.831, 0.134, 9.858], [0.289, 7.352, 5.123], [3.415, 0.221, 5.983], [7.396, 4.311, 13.157], [2.578, 8.584, 9.703], [9.588, 9.929, 7.987], [6.314, 6.54, 11.638], [4.362, 0.578, 11.337], [9.167, 9.94, 12.196], [7.849, 1.303, 7.737], [10.303, 8.498, 8.036], [2.657, 5.803, 8.296], [1.579, 6.1, 9.472], [7.112, 9.356, 7.355], [8.732, 4.411, 6.149], [4.313, 8.902, 7.533], [8.168, 8.371, 5.121], [0.731, 1.491, 9.027], [1.477, 9.646, 13.264], [10.56, 8.169, 9.592], [4.19, 2.051, 7.673], [7.878, 3.098, 5.657], [5.238, 4.745, 18.279], [7.307, 5.63, 17.866], [1.665, 5.62, 19.657], [7.782, 7.381, 14.197], [1.856, 4.22, 23.621], [9.075, 7.946, 18.656], [5.358, 4.221, 23.621], [1.857, 9.47, 23.621], [10.609, 1.811, 21.612], [5.275, 0.579, 20.029], [8.659, 0.502, 20.026], [8.857, 9.468, 23.62], [8.493, 4.016, 17.179], [10.735, 1.006, 16.179], [6.898, 2.018, 19.535], [5.359, 9.469, 23.621], [1.398, 4.317, 18.007], [7.108, 9.786, 21.801], [7.106, 1.813, 21.612], [10.609, 9.786, 21.8], [6.547, 8.675, 18.925], [4.117, 1.082, 17.742], [10.639, 6.847, 19.492], [3.607, 8.319, 23.192], [5.354, 7.029, 23.559], [10.093, 0.335, 18.021], [10.608, 3.069, 23.194], [7.003, 0.805, 17.899], [5.358, 5.654, 22.091], [8.86, 4.22, 23.622], [8.86, 7.028, 23.562], [5.359, 1.779, 23.568], [7.28, 6.885, 19.463], [3.607, 4.538, 21.803], [5.478, 5.992, 19.844], [3.443, 3.796, 18.162], [10.608, 4.533, 21.799], [7.108, 3.069, 23.195], [10.608, 8.318, 23.192], [4.566, 6.015, 16.86], [1.858, 7.027, 23.565], [5.359, 0.407, 22.096], [3.602, 7.065, 21.608], [1.444, 8.451, 18.894], [1.858, 1.778, 23.567], [1.31, 7.098, 16.75], [5.635, 1.572, 16.485], [2.977, 6.229, 15.755], [3.61, 1.816, 21.613], [10.12, 5.39, 17.916], [10.362, 1.732, 19.418], [3.608, 3.071, 23.196], [2.079, 0.574, 19.94], [1.96, 4.548, 16.02], [3.478, 2.076, 19.45], [7.109, 4.537, 21.803], [7.109, 7.062, 21.609], [8.253, 9.797, 18.309], [8.915, 5.891, 20.107], [10.502, 2.804, 17.243], [1.494, 2.919, 19.42], [8.859, 0.404, 22.094], [1.857, 5.656, 22.092], [4.431, 2.234, 15.099], [8.471, 9.299, 16.402], [8.858, 1.778, 23.563], [1.859, 0.406, 22.095], [7.788, 2.614, 15.413], [8.86, 5.653, 22.092], [10.611, 7.062, 21.61], [7.108, 8.319, 23.191], [3.609, 9.79, 21.804], [9.365, 7.166, 16.247], [8.8, 5.053, 15.512], [9.211, 5.794, 13.373], [4.179, 9.18, 19.262], [5.715, 10.387, 15.404], [3.37, 10.135, 14.873], [5.297, 3.192, 19.792], [2.893, 3.324, 14.396], [7.995, 8.241, 10.41], [10.85, 1.152, 12.752], [7.722, 9.865, 14.31], [10.65, 7.274, 14.016], [3.407, 8.648, 17.056], [2.71, 7.712, 14.335], [2.828, 2.443, 12.37], [8.712, 2.952, 19.132], [5.552, 6.739, 13.622], [6.488, 3.264, 17.535], [9.579, 0.767, 14.666], [1.705, 1.531, 14.933]]}, "run_times": ["melt and quench of 2 cells with the learned potential PET-MAD, 64 runs (164 atoms): 2,238 to 6,788 s each on 4 vCPUs (AMD EPYC, Intel Xeon).", "r²SCAN relaxation, 128 runs (164 atoms): 142 to 1,430 s each on 16 vCPUs (AMD EPYC, Intel Xeon).", "HSE06 single point, 4 runs (164 atoms): 454 to 847 s each on 16 vCPUs (AMD EPYC, Intel Xeon)."]}